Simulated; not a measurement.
{"property": "capture of carriers at a defect's level", "host": "monoclinic HfO₂", "formula": "HfO2", "space_group": "P2_1/c", "defect": "Si on a site of Hf next to Ti on a site of Hf", "symbol": "Si_Hf–Ti_Hf", "level": "(+1/0)", "series": ["Capture at the levels of Si_Hf–Ti_Hf in monoclinic HfO₂", "Capture at the (+1/0) level of Si_Hf in monoclinic HfO₂, alone and with a neighbouring defect", "Capture at the (+1/0) level of Ti_Hf in monoclinic HfO₂, alone and with a neighbouring defect"], "method": "Every value is calculated by DFT, and not measured, in our plane-wave PAW DFT code. Each is under its method's name: the screened hybrid HSE06; DD-r²SCAN, which is r²SCAN with a share of 1/ε∞ = 0.22 of unscreened exact exchange; the middle-range hybrid HISS; or plain r²SCAN, whose gap is too narrow. The cell has 144 sites, on r²SCAN's lattice, with one mean-value k-point and smooth cutoffs centred on 510 eV (HSE06 and HISS) and 540 eV (DD-r²SCAN and r²SCAN). Each charge's start came from a search of many sites, shapes and spins in r²SCAN and HSE06, on an earlier build. HSE06 relaxed those starts. To find two states that a downhill path joins, one charge's structure is then given the other charge and relaxed. Each method relaxed both states at those spins, and followed each along the line through the minima, with closed shells kept unpolarised. Lower electronic states were searched for at both minima's structures, and not at the other points. The points take a looser SCF tolerance than the default, which moved a test's energy by under 0.2 meV. Where the carrier leaves its orbital on the defect, the difference of the two curves is extended as a straight line. Levels have Kumagai and Oba's correction (Phys. Rev. B 89, 195205), and count from that method's own band edges. The ions beyond the cell are added, as a second vibration that a point charge displaces, to the relaxation energies, Huang–Rhys factors, light, barriers and cross-sections. Cross-sections follow Alkauskas, Yan and Van de Walle (Phys. Rev. B 90, 075202), on each method's anharmonic curves. All take HSE06's electron–phonon coupling with the bands within 26 meV of the edge, uncorrected for the cell's charge, and a point charge's Sommerfeld factor at HSE06's harmonic mean mass. That analysis is by our own code. There is no spin–orbit coupling, dispersion term, vibrational entropy or narrowing of the gap by vibrations.", "lab_check": {"result": "This kind missed most of the marks that were set before it was compared with measurements. Only its levels passed. The figures are HSE06's, mostly for Si, Ge and GaN, and no gate oxide or silicon nitride was checked.", "levels": "Passed in HSE06 and DD-r²SCAN, and missed in the other two. 55 of 57 were found, and missed by 0.13 eV on average (10% of the gap), and by up to 0.67. DD-r²SCAN's missed by 0.13, HISS's by 0.18 and r²SCAN's by 0.28. Differences within a host missed by 0.14 eV, which is 90% of their mean size, though those over 0.2 eV had the right sign in 93% of pairs. The only three in oxides (Ga₂O₃ and ZnO) were all about 0.4 eV too shallow (34 to 71% of their depth). HSE06's gaps of GaN and AlN are 8% too narrow, and the other hybrids' 5 to 16% too wide. Oxides' gaps may be further off.", "relaxation_energies": "Missed. 20 were too large by 0.17 eV on average (53% of the measured mean), as an offset and not a factor, and the other hybrids' were larger still. In GaN about 0.07 eV of that comes from how the measured ones are defined. Changes within a host were good to 28%, and those over 0.1 eV had the right sign in 96% of pairs. Ten phonon energies were 37% too low, largely as they leave out the ions beyond the cell.", "light": "Missed. All 16 energies were too low, by 0.45 eV on average (17%; DD-r²SCAN's missed by 12% and HISS's by 11%) and by up to 1.3 in ZnO, though changes over 0.2 eV within a host all had the right sign. Ten widths in GaN were within 11% on average, but their order was unreliable.", "cross_sections": "Missed badly. 30 of 44 got a value. The 16 that release under three times their relaxation energy were off by a median factor of 10, and by up to 10⁵. The other 14 were off by a median factor of about 6,000, and by up to 10¹⁰ or more, nearly all too low, as were all 7 at attractive centres.", "barriers": "Missed. The cross-sections' own had a value for only 11, which missed by 0.02 eV on average, or as much as their size. Of the 16 classical barriers on the curves, 8 were under 0.1 eV, and the rest were 0.12 to 2.3 eV. So a high barrier or a small cross-section here doesn't show that the real capture is slow."}, "known_error": "A random sample, of 69 levels of 25 defects, was repeated in HSE06 in a cell about twice as large, at one k-point. In gaps over 2 eV the levels moved by 0.3% of the gap on average, the relaxation energies by 1.5% of their mean and the barriers by 5% of theirs. In narrower gaps those were 1.3%, 7% and 27%, the last mostly in a few cases. Cross-sections typically moved under twofold, but at worst by over 10⁵ (in Ge). By the later, fuller set of those repeats, about one in nine distances between the minima, and one in seven Huang–Rhys factors, moved by 10% or more. Searching 26 crossings in all coordinates changed their barriers by about 20% of their mean, and lowered 5 by over 0.1 eV. In a small cell, VASP's HSE06 repeated 172 sums of the two relaxation energies to 0.3% of their mean in the wider gaps, and to 0.5% in the narrower. In one more it ended in another electronic state, and was 55% higher. A barrier that rests on an extended curve is rough. Searching 61 defects again, with three times the random moves, found a lower state at 7 of their 183 stable charges (4%).", "definitions": "Q is the mass-weighted distance along the straight line from the higher charge's minimum (x = 0) to the lower's (x = 1). A charge's relaxation energy is its energy at the other's structure above its own minimum. Its phonon energy is from the cell's curvature along Q about that minimum, and its Huang–Rhys factor counts the phonons in its relaxation. A barrier on the curves is the least classical energy at which the two states meet, with the carrier at its band's edge. Tunnelling or a crossing off the line can make a real activation energy far lower, and a repulsive centre's field adds to it. Marcus's is (released − λ)²/4λ, for the mean relaxation energy λ, where the two are within twofold. A capture is inverted if it releases more than the final charge's relaxation energy. Light's energies are vertical ones, between the level and that band's edge. They're given where they lie in the gap and both charges keep the carrier on the defect, and don't show that it glows. A width is at half height, for a Gaussian. It takes one vibration along the line for all those in the cell, and so is narrower than they would give wherever soft and stiff ones both take part. A cross-section is for direct capture by many phonons alone, into one final structure, and is the coefficient over √(3kT/m), with the density-of-states mass. It leaves out capture through excited or hydrogen-like states, other vibrations, Auger capture and light, so a real one can be far larger. The carrier is taken to be in its band, though many oxides trap holes by themselves. A host's atom between the sites, with an empty site beside it, has sometimes just swung aside by about 1 Å, with its bonds whole. A small v is a vacancy.", "notes_with_values_in_HSE06_unless_they_name_another_method": ["In this host HSE06 traps a hole with no defect, about 0.11 eV from its band's edge. So a defect binds one only by as much as its level is deeper than that.", "Some of these results are doubtful; see the notes after them."], "band_gap_eV": {"HSE06": 5.72, "DD-r²SCAN": 6.58, "HISS": 6.58, "r²SCAN": 4.59}, "level_above_valence_band_eV": {"HSE06": 0.82, "DD-r²SCAN": 1.25, "HISS": 1.23, "r²SCAN": 0.18}, "distance_between_the_minima_u½Å": {"HSE06": 3.39, "DD-r²SCAN": 3.39, "HISS": 3.41, "r²SCAN": 3.08}, "longest_move_of_an_atom_Å": {"HSE06": 0.26, "DD-r²SCAN": 0.26, "HISS": 0.26, "r²SCAN": 0.23}, "part_of_each_relaxation_energy_from_ions_beyond_the_cell_eV": 0.28, "states": [{"charge": 1, "net_spin_μB": 1, "structure_in_HSE06": "One Ti lies on a 7-fold site of Hf, with 6 O at 1.80 to 2.26 Å. One Si lies 0.55 Å from a 7-fold site of Hf, with 4 O at 1.64 to 1.68 Å. Those two atoms are 4.19 Å apart.", "relaxation_is_a_rough_one_from_an_extended_curve_in": "HSE06, DD-r²SCAN, HISS and r²SCAN", "relaxation_energy_eV": {"HSE06": 1.23, "DD-r²SCAN": 1.31, "HISS": 1.42, "r²SCAN": 0.97}, "phonon_energy_meV": {"HSE06": 29, "DD-r²SCAN": 29, "HISS": 30, "r²SCAN": 26}, "Huang_Rhys_factor": {"HSE06": 37.0, "DD-r²SCAN": 39.0, "HISS": 42.0, "r²SCAN": 30.0}}, {"charge": 0, "net_spin_μB": 0, "structure_in_HSE06": "One Ti lies on a 7-fold site of Hf, with 6 O at 1.81 to 2.28 Å. One Si lies 0.50 Å from a 7-fold site of Hf, with 4 O at 1.65 to 1.72 Å. Those two atoms are 4.05 Å apart.", "relaxation_energy_eV": {"HSE06": 1.71, "DD-r²SCAN": 1.71, "HISS": 1.79, "r²SCAN": 1.4}, "phonon_energy_meV": {"HSE06": 32, "DD-r²SCAN": 32, "HISS": 33, "r²SCAN": 31}, "Huang_Rhys_factor": {"HSE06": 48.0, "DD-r²SCAN": 48.0, "HISS": 49.0, "r²SCAN": 39.0}}], "electron_capture": {"reaction": "Si_Hf–Ti_Hf(+1) + e⁻ → Si_Hf–Ti_Hf(0)", "centre": "attractive", "energy_released_eV": {"HSE06": 4.9, "DD-r²SCAN": 5.33, "HISS": 5.35, "r²SCAN": 4.4}, "barrier_rests_on_an_extended_curve_in": "HSE06 and r²SCAN", "Marcus's_barrier_eV": {"HSE06": 2.01, "DD-r²SCAN": 2.41, "HISS": 2.18, "r²SCAN": 2.18}, "emitted_light_eV": {"HSE06": 3.2, "DD-r²SCAN": 3.62, "HISS": 3.56, "r²SCAN": 3.0}, "its_width_at_0_K_eV": {"HSE06": 0.65, "DD-r²SCAN": 0.65, "HISS": 0.67, "r²SCAN": 0.61}, "doubts_on_the_cross_section": "The coupling along the line is very weak, as it is where symmetry forbids it, so other vibrations, or a band just past the edge, may carry the capture. An attractive centre often captures much faster through its hydrogen-like states.", "direct_multiphonon_cross_section_at_300_K_cm²": {"HSE06": "under 1e-24", "DD-r²SCAN": "under 1e-24", "HISS": "under 1e-24", "r²SCAN": "under 1e-24"}, "in_HSE06": {"coupling_eV_per_u½Å": 0.0035, "coupling_taken_at": "Si_Hf–Ti_Hf(+1)", "Sommerfeld_factor_at_300_K": 10.0}}, "hole_capture": {"reaction": "Si_Hf–Ti_Hf(0) + h⁺ → Si_Hf–Ti_Hf(+1)", "centre": "neutral", "energy_released_eV": {"HSE06": 0.82, "DD-r²SCAN": 1.25, "HISS": 1.23, "r²SCAN": 0.18}, "barrier_rests_on_an_extended_curve_in": "HSE06, DD-r²SCAN, HISS and r²SCAN", "barrier_on_the_curves_eV": {"HSE06": 0.04, "DD-r²SCAN": 0.0, "HISS": 0.01}, "Marcus's_barrier_eV": {"HSE06": 0.07, "DD-r²SCAN": 0.01, "HISS": 0.02, "r²SCAN": 0.21}, "absorbed_light_that_frees_the_carrier_eV": {"HSE06": 2.52, "DD-r²SCAN": 2.96, "HISS": 3.02, "r²SCAN": 1.59}, "doubts_on_the_cross_section": "A value over 1.4e-14 cm² passes what s-wave scattering allows at 300 K, so it only shows that the capture is very fast.", "direct_multiphonon_cross_section_at_300_K_cm²": {"HSE06": 3.3e-15, "DD-r²SCAN": 1.5e-14, "HISS": 1.1e-14, "r²SCAN": 1.5e-17}, "its_range_among_the_hybrids_in_decades": 0.7, "in_HSE06": {"coupling_eV_per_u½Å": 0.019, "coupling_taken_at": "Si_Hf–Ti_Hf(+1)", "Sommerfeld_factor_at_300_K": 1.0, "coefficient_at_300_K_cm³_per_s": 2.2e-08, "cross_section_cm²": {"150 K": 3.5e-15, "450 K": 3.2e-15}, "its_activation_energy_near_300_K_eV": 0.0}}, "agreement_between_methods": {"the_level_lies": {"in the gap's lower half": "HSE06, DD-r²SCAN, HISS and r²SCAN"}, "the_lower_barrier_on_the_curves_is": {"the hole's": "HSE06, DD-r²SCAN, HISS and r²SCAN"}, "the_electron's_capture_is": {"inverted": "HSE06, DD-r²SCAN, HISS and r²SCAN"}, "the_hole's_capture_is": {"not inverted": "HSE06, DD-r²SCAN, HISS and r²SCAN"}, "range_of_λ_among_the_hybrids_as_percent_of_its_mean": 9}, "atoms_in_HSE06": {"orbital_that_takes_the_carrier": "By Löwdin's projections at x = 0.5 and one k-point, which can make like atoms differ, it has 50% on O13 (mostly p), 28% on O3 (mostly p) and 5% on O16 (mostly p), and 8% on the half of the atoms that is furthest from the defect.", "bonds_and_near_distances_that_change_most_Å_from_+1_to_0": ["O3–O13 2.14 → 2.53", "Hf3–O3 2.585 → 2.314", "Hf1–O13 2.172 → 2.039", "Hf4–O13 2.205 → 2.095", "Hf2–O14 2.098 → 2.173", "Hf3–O15 2.039 → 2.108", "Hf2–O13 2.103 → 2.054"], "columns": "atom | place at x = 0, in Å from the defect's middle | move to x = 1, in Å | moments at x = 0 and 1, in μB | Bader charges likewise", "nearest_atoms": ["Ti1 | 0.03 -1.61 -1.34 | -0.01 0.02 0.01 | 0.00 0.00 | 2.40 2.40", "Si1 | -0.03 1.61 1.34 | -0.05 -0.12 -0.05 | 0.01 0.00 | 3.29 3.27", "O1 | 1.17 0.51 1.52 | 0.01 -0.04 0.02 | 0.01 0.00 | -1.53 -1.53", "O3 | -1.14 0.88 0.33 | 0.01 -0.27 0.00 | 0.36 0.00 | -1.31 -1.56", "O4 | 0.08 2.12 2.94 | -0.03 -0.05 -0.04 | 0.00 0.00 | -1.53 -1.52", "O5 | 1.03 -2.95 -2.01 | -0.01 0.02 -0.01 | 0.00 0.00 | -1.25 -1.26", "O6 | 1.51 -0.45 -1.06 | 0.01 0.00 0.01 | 0.00 0.00 | -1.29 -1.30", "O7 | 0.60 -2.10 0.51 | 0.02 -0.02 -0.01 | 0.00 0.00 | -1.31 -1.31", "O8 | -1.60 -2.42 -0.38 | 0.01 -0.02 -0.01 | 0.00 0.00 | -1.38 -1.38", "O9 | -0.80 -0.11 -2.51 | 0.01 0.01 0.01 | 0.00 0.00 | -1.39 -1.38", "O10 | -1.24 -2.57 -2.95 | -0.01 0.00 0.00 | 0.00 0.00 | -1.38 -1.38", "O12 | -1.77 -0.14 2.61 | -0.02 0.01 0.06 | 0.01 0.00 | -1.36 -1.36", "O13 | -1.87 2.73 -0.46 | -0.01 0.14 -0.08 | 0.53 0.00 | -1.01 -1.35", "Hf1 | -0.14 3.72 -1.33 | -0.06 -0.02 0.00 | 0.01 0.00 | 2.79 2.77", "Hf2 | -2.36 1.14 -1.75 | 0.04 0.06 0.09 | 0.00 0.00 | 2.78 2.78", "Hf3 | -2.79 -1.01 0.96 | 0.07 0.06 -0.01 | 0.00 0.00 | 2.78 2.78", "Hf4 | -2.81 4.14 0.94 | 0.03 -0.03 -0.06 | 0.01 0.00 | 2.77 2.78", "O14 | -3.07 0.47 -3.60 | 0.01 0.01 0.04 | 0.00 0.00 | -1.36 -1.36", "O15 | -4.47 -2.12 0.63 | 0.03 0.01 -0.01 | 0.00 0.00 | -1.35 -1.36", "O16 | -3.55 4.81 -1.00 | -0.08 0.10 0.02 | 0.03 0.00 | -1.35 -1.36"]}, "curves_in_HSE06": {"columns": "x | Q in u½Å | the cell's energy in eV above its own minimum, of Si_Hf–Ti_Hf(+1) | of Si_Hf–Ti_Hf(0). Brackets mark a point that the curve leaves out, as one charge's electrons are changing their state there or before it, and a dash one that wasn't obtained.", "points": ["-1.34 | -4.52 | 2.624 | (7.681)", "-1.02 | -3.45 | 1.429 | (5.976)", "-0.70 | -2.36 | 0.625 | 4.231", "-0.37 | -1.24 | 0.160 | 2.694", "0.00 | 0.00 | 0.000 | 1.421", "0.25 | 0.85 | 0.067 | 0.793", "0.50 | 1.69 | 0.255 | 0.351", "0.75 | 2.54 | 0.540 | 0.088", "1.00 | 3.39 | (0.823) | 0.000", "1.32 | 4.46 | (0.980) | 0.141", "1.65 | 5.60 | (1.427) | 0.605", "1.99 | 6.73 | – | 1.408", "2.33 | 7.90 | – | 2.612"]}, "host_crystal": {"primitive_cell_Å": ["5.1136 0.0000 -0.0068", "0.0000 5.1816 0.0000", "-0.8647 0.0000 5.2237"], "supercell_matrix": [[-1, 2, -1], [1, 2, 1], [2, -1, -1]], "nearest_image_Å": 12.4, "means_over_directions_in_r²SCAN": {"optical_permittivity": 4.55, "static_permittivity": 17.6, "mean_longitudinal_optical_phonon_meV": 83}, "masses_of_one_band_and_valley_in_HSE06": {"electron": {"density_of_states": 1.6, "harmonic_mean": 1.3}, "hole": {"density_of_states": 3.1, "harmonic_mean": 2.7}}}, "notes_on_the_results": {"notes_with_values_in_HSE06_unless_they_name_another_method": ["The search for starts, in HSE06 or r²SCAN, met a state well under its own lowest Si_Hf–Ti_Hf(+1), at this charge or another, in which the host had rearranged further or another defect had formed. That state wasn't taken as a start."]}, "run_times": ["HSE06 relaxation and search for lower electronic states in our DFT code, 3 runs (144 atoms): 28 to 58 s each on one H100.", "HSE06 in our DFT code: both charges' relaxations, the points of both curves, and the searches for lower electronic states (144 atoms): 235 s on one H100.", "HSE06 relaxation of the perfect supercell, and band edges in the primitive cell, in our DFT code (144 atoms): 19 s on one H200.", "HSE06 electron–phonon couplings with the band edges in our DFT code (144 atoms): 123 s on one H100.", "DD-r²SCAN in our DFT code: both charges' relaxations, the points of both curves, and the searches for lower electronic states (144 atoms): 308 s on one H100.", "DD-r²SCAN relaxation of the perfect supercell, and band edges in the primitive cell, in our DFT code (144 atoms): 17 s on one H200.", "HISS in our DFT code: both charges' relaxations, the points of both curves, and the searches for lower electronic states (144 atoms): 286 s on one H100.", "HISS relaxation of the perfect supercell, and band edges in the primitive cell, in our DFT code (144 atoms): 49 s on one H200.", "r²SCAN in our DFT code: both charges' relaxations, the points of both curves, and the searches for lower electronic states (144 atoms): 1,373 s on 32 vCPUs (AMD EPYC 9755).", "r²SCAN relaxation of the perfect supercell, and band edges in the primitive cell, in our DFT code (144 atoms): 20 s on 32 vCPUs (AMD EPYC)."]}